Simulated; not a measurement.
{"series": "Capture at the levels of Ge_Si–S_Si in silicon", "what_changes": "the charge", "about": "These values are gathered from the members' own records, and the series may have further members that aren't given here. A pair of members is compared in the methods that have both. The methods disagree on it if two put it in opposite orders, each by more than any stated margin, and it's otherwise too close to tell if one is within that margin. Signs are counted likewise. A percentage is null where the mean size is within the margin. Agreement between methods doesn't show that they're right.", "quantities": [{"quantity": "the level above the valence band, in eV", "methods_and_checks": ["DFT, in supercells of 120 to 224 sites, with the screened hybrid HSE06, r²SCAN with 1/ε∞ of exact exchange (DD-r²SCAN), the middle-range hybrid HISS and plain r²SCAN. Each has its own band edges and its own curves, along the line between the two charges' minima. A small v is a vacancy. HSE06's levels passed their lab check, missing 55 measured ones, mostly in Si, Ge and GaN, by 0.13 eV on average (10% of the gap), while HISS's and r²SCAN's failed it. HSE06's differences within a host missed by 0.14 eV, nearly their own mean size, its only three in oxides were about 0.4 eV too shallow, and no gate oxide or silicon nitride was checked."], "members": [{"member": "(+2/+1)", "note": "Its own record has further notes.", "HSE06": 0.51, "DD-r²SCAN": 0.42, "HISS": 0.67, "r²SCAN": 0.21}, {"member": "(+1/0)", "note": "Its own record has further notes.", "HSE06": 0.96, "DD-r²SCAN": 0.93, "HISS": 1.3, "r²SCAN": 0.61}], "agreement": {"margin": 0.03, "all methods": {"on_each_member's_sign": {"agree": 2, "disagree": 0}, "on_each_pair's_order": {"agree": 1, "disagree": 0}}, "DD-r²SCAN against HSE06": {"on_each_member's_sign": {"agree": 2, "disagree": 0}, "on_each_pair's_order": {"agree": 1, "disagree": 0}, "mean_difference": -0.06, "mean_absolute_difference_as_percent_of_the_mean_size": 8.2, "mean_absolute_difference_in_changes_between_members_as_percent_of_their_mean_size": 13.3}, "HISS against HSE06": {"on_each_member's_sign": {"agree": 2, "disagree": 0}, "on_each_pair's_order": {"agree": 1, "disagree": 0}, "mean_difference": 0.25, "mean_absolute_difference_as_percent_of_the_mean_size": 34.0, "mean_absolute_difference_in_changes_between_members_as_percent_of_their_mean_size": 40.0}, "r²SCAN against HSE06": {"on_each_member's_sign": {"agree": 2, "disagree": 0}, "on_each_pair's_order": {"agree": 1, "disagree": 0}, "mean_difference": -0.325, "mean_absolute_difference_as_percent_of_the_mean_size": 44.2, "mean_absolute_difference_in_changes_between_members_as_percent_of_their_mean_size": 11.1}}}, {"quantity": "the mean of the two charges' relaxation energies, in eV", "methods_and_checks": ["DFT, in supercells of 120 to 224 sites, with the screened hybrid HSE06, r²SCAN with 1/ε∞ of exact exchange (DD-r²SCAN), the middle-range hybrid HISS and plain r²SCAN. Each has its own band edges and its own curves, along the line between the two charges' minima. A small v is a vacancy. These missed their lab check: 20 in HSE06, mostly in GaN, were too large by 0.17 eV on average (53% of their mean), as an offset and not a factor, though changes within a host were good to 28%."], "members": [{"member": "(+2/+1)", "note": "Its own record has further notes.", "HSE06": 0.11, "DD-r²SCAN": 0.13, "HISS": 0.2, "r²SCAN": 0.07}, {"member": "(+1/0)", "note": "Its own record has further notes.", "HSE06": 0.04, "DD-r²SCAN": 0.04, "HISS": 0.02, "r²SCAN": 0.03}], "agreement": {"margin": 0.03, "all methods": {"on_each_member's_sign": {"agree": 1, "disagree": 0, "too_close_to_tell": 1}, "on_each_pair's_order": {"agree": 1, "disagree": 0}}, "DD-r²SCAN against HSE06": {"on_each_member's_sign": {"agree": 2, "disagree": 0}, "on_each_pair's_order": {"agree": 1, "disagree": 0}, "mean_difference": 0.01, "mean_absolute_difference_as_percent_of_the_mean_size": 13.3, "mean_absolute_difference_in_changes_between_members_as_percent_of_their_mean_size": 28.6}, "HISS against HSE06": {"on_each_member's_sign": {"agree": 1, "disagree": 0, "too_close_to_tell": 1}, "on_each_pair's_order": {"agree": 1, "disagree": 0}, "mean_difference": 0.035, "mean_absolute_difference_as_percent_of_the_mean_size": 73.3, "mean_absolute_difference_in_changes_between_members_as_percent_of_their_mean_size": 157.1}, "r²SCAN against HSE06": {"on_each_member's_sign": {"agree": 1, "disagree": 0, "too_close_to_tell": 1}, "on_each_pair's_order": {"agree": 1, "disagree": 0}, "mean_difference": -0.025, "mean_absolute_difference_as_percent_of_the_mean_size": 33.3, "mean_absolute_difference_in_changes_between_members_as_percent_of_their_mean_size": 42.9}}}]}